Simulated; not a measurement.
{"formula": "ZrFeSi2", "space_group": "Pnma", "property": "plasma frequency and Fermi velocity", "method": {"name": "r²SCAN", "program": "The DFT code and BoltzTraP2 26.3.1", "known_error": "In our tests on 28 metals, its plasma frequencies missed the measured ones by 13% in the median and were mostly too high, most of all in the magnets Fe and FeSn, at 1.7 and 2.6 times the measured."}, "notes": ["BoltzTraP2 interpolated the bands from 1056 irreducible k-points. The sums over the Fermi surface are at 300 K, without spin–orbit coupling. The plasma frequency is Drude's, unscreened. All electrons are taken to have one mean free path λ, which isn't calculated. Correlations that make electrons heavier are left out.", "The remaining notes are on the crystal's structure and ground state.", "r²SCAN puts the magnetic metals Cr, Fe and Co too low in energy beside many of their compounds, so one that has been made can seem unstable, most of all where that element is among its competing phases."], "caution": "The crystal's structure or ground state is in some doubt; see the notes after the results.", "values": {"plasma_frequency_eV": 1.85, "rms_fermi_velocity_1e5_m_per_s": 3.02, "resistivity_times_mean_free_path_1e-16_ohm_m2": 44.7, "lowest_plasma_frequency_eV": 0.95, "highest_plasma_frequency_eV": 2.35, "resistivity_times_mean_free_path_along_best_axis_1e-16_ohm_m2": 29.8, "resistivity_times_mean_free_path_along_worst_axis_1e-16_ohm_m2": 166}, "structure": {"cell": {"a": 6.172, "b": 3.916, "c": 9.396}, "sites": [["Zr", "4c", 0.228, 0.25, 0.1789], ["Fe", "4c", 0.0864, 0.25, 0.9032], ["Si", "4c", 0.2602, 0.25, 0.4691], ["Si", "4c", 0.453, 0.25, 0.8411]], "relaxed_in": "r²SCAN", "starting_structure": "a calculated one from the Alexandria database"}, "ground_state": {"method": "r²SCAN", "program": "dft", "energy_above_hull_meV_per_atom": 85, "magnetic_order": "none"}, "notes_on_the_results": {"notes": ["The plasma frequency is 2.35 eV along b, 1.97 along a and 0.95 along c, with a root mean square of 1.85. On their own k-mesh, these sums have 0.20 states per eV and atom at the Fermi level.", "The resistivity times λ is 29.8 × 10⁻¹⁶ Ω m² along b, 36.4 along a and 166 along c, with a harmonic mean of 44.7.", "The remaining notes are on the crystal's structure and ground state.", "Another structure of this formula, one from the Materials Project in space group Cmce, lies 53 meV per atom below the crystal."]}, "run_times": {"this_property": ["r²SCAN single point with band energies, 7 runs (16 atoms, 210 k-points): from 13 s (bands at 175 k-points) to 69 s (bands at 1,056 k-points) on 16 vCPUs, summing to 3.1 min.", "BoltzTraP2, band interpolation and Boltzmann transport, 4 runs (16 atoms, 7 bands): from 3 s (70 irreducible k-points) to 9 s (1,056 irreducible k-points) on 4 vCPUs (Intel Xeon), summing to 19 s.", "Together these used 51 vCPU-minutes."]}}